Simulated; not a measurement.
{"series": "Ions by the loss of Br from MoCp₃₋ₙBrₙ, in the gas", "what_changes": "the number of Cp ligands that Br replaces, n", "about": "These values are gathered from the members' own records, and the series may have further members that aren't given here. A pair of members is compared in the methods that have both. The methods disagree on it if two put it in opposite orders, each by more than any stated margin, and it's otherwise too close to tell if one is within that margin. Signs are counted likewise. A percentage is null where the mean size is within the margin. Agreement between methods doesn't show that they're right.", "quantities": [{"quantity": "the threshold at 0 K of dissociative attachment, with the electron on what is lost, in eV", "methods_and_checks": ["A threshold is the least energy that an electron has to bring for the parts at rest, with no barrier or resonance calculated, and a negative one means that the step gives out energy. Single points in PySCF, in a triple-zeta basis with diffuse functions (quadruple zeta for CCSD(T)), on ωB97X-D3(BJ) structures, with a shared spin–orbit shift and, unless the value is vertical, zero-point energy. A member may never have been made. Each ion has the lowest form that any start reached. Other isomers weren't searched for, and may lie lower. Thresholds of attachment aren't checked against measurements."], "members": [{"member": "e⁻ + MoCp2Br → MoCp2 + Br⁻", "ωB97M-V": -0.36, "PBE0-D3(BJ)": -0.32, "r²SCAN-D4": -0.3, "B2GP-PLYP-D3(BJ)": -0.08}, {"member": "e⁻ + MoCpBr2 → MoCpBr + Br⁻", "ωB97M-V": 0.06, "PBE0-D3(BJ)": 0.14, "r²SCAN-D4": 0.19, "B2GP-PLYP-D3(BJ)": 0.07, "CCSD(T)": 0.05}, {"member": "e⁻ + MoBr3 → MoBr2 + Br⁻", "ωB97M-V": -0.04, "PBE0-D3(BJ)": 0.06, "r²SCAN-D4": 0.1, "B2GP-PLYP-D3(BJ)": 0.19, "CCSD(T)": 0.02}], "agreement": {"margin": 0.05, "all methods": {"on_each_member's_sign": {"agree": 1, "disagree": 0, "too_close_to_tell": 2}, "on_each_pair's_order": {"agree": 2, "disagree": 1}}, "PBE0-D3(BJ) against ωB97M-V": {"on_each_member's_sign": {"agree": 2, "disagree": 0, "too_close_to_tell": 1}, "on_each_pair's_order": {"agree": 3, "disagree": 0}, "mean_difference": 0.0733, "mean_absolute_difference_as_percent_of_the_mean_size": 47.8, "mean_absolute_difference_in_changes_between_members_as_percent_of_their_mean_size": 14.3}, "r²SCAN-D4 against ωB97M-V": {"on_each_member's_sign": {"agree": 2, "disagree": 0, "too_close_to_tell": 1}, "on_each_pair's_order": {"agree": 3, "disagree": 0}, "mean_difference": 0.11, "mean_absolute_difference_as_percent_of_the_mean_size": 71.7, "mean_absolute_difference_in_changes_between_members_as_percent_of_their_mean_size": 19.0}, "B2GP-PLYP-D3(BJ) against ωB97M-V": {"on_each_member's_sign": {"agree": 2, "disagree": 0, "too_close_to_tell": 1}, "on_each_pair's_order": {"agree": 2, "disagree": 1}, "mean_difference": 0.173, "mean_absolute_difference_as_percent_of_the_mean_size": 113.0, "mean_absolute_difference_in_changes_between_members_as_percent_of_their_mean_size": 64.3}, "CCSD(T) against ωB97M-V": {"on_each_member's_sign": {"agree": 0, "disagree": 0, "too_close_to_tell": 2}, "on_each_pair's_order": {"agree": 0, "disagree": 0, "too_close_to_tell": 1}, "mean_difference": 0.025, "mean_absolute_difference_as_percent_of_the_mean_size": null, "mean_absolute_difference_in_changes_between_members_as_percent_of_their_mean_size": 70.0}}}, {"quantity": "the threshold at 0 K of dissociative ionisation, in eV", "methods_and_checks": ["A threshold is the least energy that an electron has to bring for the parts at rest, with no barrier or resonance calculated, and a negative one means that the step gives out energy. Single points in PySCF, in a triple-zeta basis with diffuse functions (quadruple zeta for CCSD(T)), on ωB97X-D3(BJ) structures, with a shared spin–orbit shift and, unless the value is vertical, zero-point energy. A member may never have been made. Each ion has the lowest form that any start reached. Other isomers weren't searched for, and may lie lower. The check that follows covers only the members that are marked as within it. On 16 measured thresholds of dissociative ionisation (of halomethanes, three hydrides and three carbonyls), ωB97M-V is off by a mean of 0.25 eV (2.1%), which passes the limit of 3% that was set beforehand, as do its trends."], "members": [{"member": "e⁻ + MoCp2Br → MoCp2⁺ + Br + 2 e⁻", "ωB97M-V": 8.74, "PBE0-D3(BJ)": 8.75, "r²SCAN-D4": 8.87, "B2GP-PLYP-D3(BJ)": 9.05}, {"member": "e⁻ + MoCpBr2 → MoCpBr⁺ + Br + 2 e⁻", "ωB97M-V": 9.89, "PBE0-D3(BJ)": 9.85, "r²SCAN-D4": 9.94, "B2GP-PLYP-D3(BJ)": 9.84, "CCSD(T)": 9.89}, {"member": "e⁻ + MoBr3 → MoBr2⁺ + Br + 2 e⁻", "ωB97M-V": 11.73, "PBE0-D3(BJ)": 11.75, "r²SCAN-D4": 11.73, "B2GP-PLYP-D3(BJ)": 11.74, "CCSD(T)": 11.71}], "agreement": {"margin": 0.05, "all methods": {"on_each_member's_sign": {"agree": 3, "disagree": 0}, "on_each_pair's_order": {"agree": 3, "disagree": 0}}, "PBE0-D3(BJ) against ωB97M-V": {"on_each_member's_sign": {"agree": 3, "disagree": 0}, "on_each_pair's_order": {"agree": 3, "disagree": 0}, "mean_difference": -0.00333, "mean_absolute_difference_as_percent_of_the_mean_size": 0.2, "mean_absolute_difference_in_changes_between_members_as_percent_of_their_mean_size": 2.0}, "r²SCAN-D4 against ωB97M-V": {"on_each_member's_sign": {"agree": 3, "disagree": 0}, "on_each_pair's_order": {"agree": 3, "disagree": 0}, "mean_difference": 0.06, "mean_absolute_difference_as_percent_of_the_mean_size": 0.6, "mean_absolute_difference_in_changes_between_members_as_percent_of_their_mean_size": 4.3}, "B2GP-PLYP-D3(BJ) against ωB97M-V": {"on_each_member's_sign": {"agree": 3, "disagree": 0}, "on_each_pair's_order": {"agree": 3, "disagree": 0}, "mean_difference": 0.09, "mean_absolute_difference_as_percent_of_the_mean_size": 1.2, "mean_absolute_difference_in_changes_between_members_as_percent_of_their_mean_size": 12.0}, "CCSD(T) against ωB97M-V": {"on_each_member's_sign": {"agree": 2, "disagree": 0}, "on_each_pair's_order": {"agree": 1, "disagree": 0}, "mean_difference": -0.01, "mean_absolute_difference_as_percent_of_the_mean_size": 0.1, "mean_absolute_difference_in_changes_between_members_as_percent_of_their_mean_size": 1.1}}}, {"quantity": "the threshold at 0 K of dissociative attachment, with the electron on what remains, in eV", "methods_and_checks": ["A threshold is the least energy that an electron has to bring for the parts at rest, with no barrier or resonance calculated, and a negative one means that the step gives out energy. Single points in PySCF, in a triple-zeta basis with diffuse functions (quadruple zeta for CCSD(T)), on ωB97X-D3(BJ) structures, with a shared spin–orbit shift and, unless the value is vertical, zero-point energy. A member may never have been made. Each ion has the lowest form that any start reached. Other isomers weren't searched for, and may lie lower. Thresholds of attachment aren't checked against measurements."], "members": [{"member": "e⁻ + MoCp2Br → MoCp2⁻ + Br", "ωB97M-V": 2.42, "PBE0-D3(BJ)": 2.45, "r²SCAN-D4": 2.52, "B2GP-PLYP-D3(BJ)": 2.39}, {"member": "e⁻ + MoCpBr2 → MoCpBr⁻ + Br", "ωB97M-V": 2.28, "PBE0-D3(BJ)": 2.59, "r²SCAN-D4": 2.71, "B2GP-PLYP-D3(BJ)": 2.24, "CCSD(T)": 2.22}, {"member": "e⁻ + MoBr3 → MoBr2⁻ + Br", "ωB97M-V": 0.6, "PBE0-D3(BJ)": 0.74, "r²SCAN-D4": 0.89, "B2GP-PLYP-D3(BJ)": 0.86, "CCSD(T)": 0.6}], "agreement": {"margin": 0.05, "all methods": {"on_each_member's_sign": {"agree": 3, "disagree": 0}, "on_each_pair's_order": {"agree": 2, "disagree": 1}}, "PBE0-D3(BJ) against ωB97M-V": {"on_each_member's_sign": {"agree": 3, "disagree": 0}, "on_each_pair's_order": {"agree": 2, "disagree": 1}, "mean_difference": 0.16, "mean_absolute_difference_as_percent_of_the_mean_size": 9.1, "mean_absolute_difference_in_changes_between_members_as_percent_of_their_mean_size": 15.4}, "r²SCAN-D4 against ωB97M-V": {"on_each_member's_sign": {"agree": 3, "disagree": 0}, "on_each_pair's_order": {"agree": 2, "disagree": 1}, "mean_difference": 0.273, "mean_absolute_difference_as_percent_of_the_mean_size": 15.5, "mean_absolute_difference_in_changes_between_members_as_percent_of_their_mean_size": 18.1}, "B2GP-PLYP-D3(BJ) against ωB97M-V": {"on_each_member's_sign": {"agree": 3, "disagree": 0}, "on_each_pair's_order": {"agree": 3, "disagree": 0}, "mean_difference": 0.0633, "mean_absolute_difference_as_percent_of_the_mean_size": 6.2, "mean_absolute_difference_in_changes_between_members_as_percent_of_their_mean_size": 16.5}, "CCSD(T) against ωB97M-V": {"on_each_member's_sign": {"agree": 2, "disagree": 0}, "on_each_pair's_order": {"agree": 1, "disagree": 0}, "mean_difference": -0.03, "mean_absolute_difference_as_percent_of_the_mean_size": 2.1, "mean_absolute_difference_in_changes_between_members_as_percent_of_their_mean_size": 3.6}}}]}